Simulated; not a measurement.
{"formula": "BaAg4Si2", "space_group": "Cmmm", "property": "orbital make-up of the electronic states", "method": {"name": "r²SCAN, with Löwdin's projections of the states", "program": "our DFT code", "known_error": "In our tests on 61 crystals, our DFT code and VASP agreed within 0.05 eV on a centre and 1 point on a share nine times in ten, but another choice of orbitals often changes a share by 10 to 60% of itself, and typically moves a centre by 0.1 eV, or by 0.3 for an early metal's d and 0.7 for a metal's p."}, "notes": ["Our DFT code projects the states on free atoms' orbitals, made orthogonal by Löwdin's method, and our own script averages over energy, so counts and shares are approximate.", "A shell's centre is the mean energy of the middle 80% of its filled states, over all its element's atoms, and its marks are the means around their 10% and 90% points. Its count includes its share of the bonds, so a formally empty shell has one too.", "Energies are from the Fermi level, and states are counted down to −12 eV, or −17 for Ba 5p and Si 3p. A shell may have gaps between its marks, so its centre is a mean and needn't be a level. Weight in a distant band can pull a mark far out, and the centre too.", "Densities of states are of both spins, and are converged to about 5%, except beside narrow peaks and in dips. Those at the Fermi level are averaged over about 0.1 eV, so beside a steep edge they take in its tail.", "The rest of the states lies in shells that aren't named, such as most elements' outer s, or in no orbital, as between the atoms. Most metals' empty p shells aren't projected on, so their neighbours' counts and shares take in part of that weight.", "The empty d shell of Ba is projected on for the shares, and not for the counts.", "The d shell of Ba is wide enough to take in part of the neighbours' states, so its weight at the Fermi level can be too high.", "These states are calculated without spin–orbit coupling, which would split Ba 5p."], "values": {"filled_shells": {"Ba 5p": {"electrons_per_atom": 6.0, "centre_eV": -13.3, "lower_mark_eV": -13.5, "upper_mark_eV": -11.9}, "Ag 4d": {"electrons_per_atom": 9.8, "centre_eV": -5.06, "lower_mark_eV": -6.1, "upper_mark_eV": -4.0}, "Si 3p": {"electrons_per_atom": 3.4, "centre_eV": -2.9, "lower_mark_eV": -6.7, "upper_mark_eV": -0.7}}, "states_at_the_fermi_level_per_eV_per_atom": 0.4, "mean_states_per_eV_per_atom_in_ranges_from_the_fermi_level": {"−1.5 to 0 eV": 0.36, "−0.3 to 0 eV": 0.38, "0 to 0.3 eV": 0.38, "0 to 1.5 eV": 0.29}, "shares_at_the_fermi_level_percent": {"Si 3p": 37, "Ba 5d": 21, "Ag 4d": 8, "the rest": 34}, "states_at_the_fermi_level_per_eV_per_atom_of_its_element": {"Ba 5d": 0.59, "Ag 4d": 0.058, "Si 3p": 0.53}}, "structure": {"cell": {"a": 4.581, "b": 13.627, "c": 4.599}, "sites": [["Ba", "2a", 0, 0, 0], ["Ag", "4i", 0, 0.3164, 0], ["Ag", "4j", 0, 0.1856, 0.5], ["Si", "4j", 0, 0.4103, 0.5]], "relaxed_in": "r²SCAN", "starting_structure": "a calculated one from the Alexandria database"}, "ground_state": {"method": "r²SCAN", "program": "our DFT code", "energy_above_hull_meV_per_atom": 58, "magnetic_order": "none"}, "notes_on_the_results": {"notes": ["Within 1.5 eV of the Fermi level the density of states, per eV and atom and averaged over about 0.1 eV, is highest (0.51) at −1.30 eV. Within 1.5 eV of the Fermi level it is lowest (0.21) at +1.35 eV."]}, "run_times": {"this_property": ["Our DFT code, r²SCAN single point with density of states, 2 runs (7 atoms, 8×8×8 k-mesh, 3,150-point k-mesh for the density of states): 21 to 28 s each on 16 vCPUs (AMD EPYC).", "Of these, the runs added for the analysis of the shells (methods run: r²SCAN) used 5.6 vCPU-minutes.", "Of these, the runs added for the analysis of the Fermi level (methods run: r²SCAN) used 7.5 vCPU-minutes.", "A calculation may also rest on runs that weren't added for it."]}}